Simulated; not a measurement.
{"formula": "Nb5Ru10AlB4", "space_group": "P4/m", "property": "Mössbauer parameters", "of": {"nucleus": "99Ru"}, "method": {"name": "r²SCAN", "program": "dft", "known_error": "In our tests its isomer shifts missed 11 measured ones by 0.06 mm/s on average, of a range of 1.9."}, "notes": ["The parameters are for atoms at rest. Velocities are for the γ ray of 89.4 keV. The coupling is eQVzz, for the excited level's tabulated quadrupole moment Q of +231 mb (Stone, IAEA, INDC(NDS)-0833, 2021). A site's number counts its element's sites in the structure's order.", "The isomer shift is against Ru metal, from the density at the nucleus by a straight line that is fitted to the measured shifts of 11 sites. Four of those are complex ions, which we calculated in salts of our own choice. We haven't compared this nucleus's calculated couplings with measured ones."], "values": {"sites": {"Ru1": {"isomer_shift_mm_per_s": -0.09, "quadrupole_coupling_mm_per_s": 0.49, "Vzz_1e21_V_per_m2": 6.29, "asymmetry": 0.62, "Vzz_axis": "along c"}, "Ru2": {"isomer_shift_mm_per_s": -0.11, "quadrupole_coupling_mm_per_s": -0.22, "Vzz_1e21_V_per_m2": -2.84, "asymmetry": 0.17, "Vzz_axis": "at right angles to c"}, "Ru3": {"isomer_shift_mm_per_s": -0.2, "quadrupole_coupling_mm_per_s": -0.21, "Vzz_1e21_V_per_m2": -2.77, "asymmetry": 0.55, "Vzz_axis": "at right angles to c"}}, "mean_isomer_shift_mm_per_s": -0.14}, "structure": {"cell": {"a": 9.315, "c": 2.999}, "sites": [["Nb", "1a", 0, 0, 0], ["Nb", "4j", 0.1803, 0.3264, 0], ["Ru", "2f", 0, 0.5, 0.5], ["Ru", "4k", 0.0718, 0.7809, 0.5], ["Ru", "4k", 0.2857, 0.5701, 0.5], ["Al", "1c", 0.5, 0.5, 0], ["B", "4j", 0.1287, 0.6171, 0]], "relaxed_in": "r²SCAN", "starting_structure": "a guess, made by putting other elements into another crystal's structure, and relaxing or resizing it with learned potentials"}, "ground_state": {"method": "r²SCAN", "program": "dft", "energy_above_hull_meV_per_atom": 0, "magnetic_order": "none"}, "notes_on_the_results": {"notes": ["At Ru3, a coarser mesh of k-points changes the quadrupole coupling by 0.01 mm/s.", "By Löwdin's projections, Ru1's d orbitals hold 7.21 electrons, and dxy + dx²−y² − (dxz + dyz)/2 − dz² is +0.07, with z along the axis of Vzz; Ru2's d orbitals hold 7.26 electrons, and dxy + dx²−y² − (dxz + dyz)/2 − dz² is −0.13, with z along the axis of Vzz; Ru3's d orbitals hold 7.33 electrons, and dxy + dx²−y² − (dxz + dyz)/2 − dz² is 0.00, with z along the axis of Vzz. These counts move charge from anions to cations, so they compare only between sites with like neighbours, and to about 0.03 electron. A positive imbalance makes Vzz more positive, but uneven p orbitals, which aren't counted, often outweigh it."]}, "run_times": {"this_property": ["r²SCAN single point with electric field gradients, 2 runs (20 atoms): 14 s (352 k-points) and 20 s (700 k-points) on 16 vCPUs (AMD EPYC).", "r²SCAN single point (20 atoms, 352 k-points): 16 s on 16 vCPUs (AMD EPYC).", "Together these used 13 vCPU-minutes."]}}